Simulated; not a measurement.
{"formula": "Pb4(BO3)2(SO4)", "space_group": "P2_1/c", "property": "relaxed structure and ground state", "method": {"name": "optB86b-vdW", "program": "VASP 6.6.1", "in_general": "The crystal is relaxed with density functional theory in VASP, a plane-wave PAW code, using optB86b-vdW, a nonlocal van der Waals functional, with spin. DFT starts from a learned potential's guess (PET-MAD or PET-OMat) where that lies near the starting structure, and from the starting structure too where the guess goes far. A few collinear magnetic orders are tried wherever a moment survives, and the relaxation keeps the starting symmetry unless such an order lowers it. All this is at 0 K, for perfectly ordered crystals, without zero-point energy, spin–orbit coupling or a Hubbard U. VASP gives the energies, forces and stresses, and our own optimiser moves the atoms and the cell, with the stress corrected for the finite cutoff.", "caveats": ["Spin–orbit coupling, which is left out, may narrow this gap. In our tests on 186 insulators with lead, pooled over methods from PBE and r²SCAN to hybrids and G₀W₀, it took 0.3 eV off the gap in the median, and up to 1.4."]}, "structure": {"cell": {"a": 6.937, "b": 15.941, "c": 9.611, "beta": 110.17}, "sites": [["Pb", "4e", -0.0029, 0.1797, 0.4249], ["Pb", "4e", 0.1396, 0.0617, 0.798], ["Pb", "4e", 0.351, 0.072, 0.2005], ["Pb", "4e", 0.4499, 0.6716, 0.9059], ["B", "4e", 0.202, 0.2452, 0.2278], ["B", "4e", 0.2645, 0.5026, 0.9992], ["S", "4e", 0.2835, 0.6317, 0.5082], ["O", "4e", 0.0516, 0.201, 0.7399], ["O", "4e", 0.0822, 0.5961, 0.5015], ["O", "4e", 0.1813, 0.5068, 0.8449], ["O", "4e", 0.2334, 0.0675, 0.5752], ["O", "4e", 0.2587, 0.2433, 0.1039], ["O", "4e", 0.2826, 0.1839, 0.3371], ["O", "4e", 0.3003, 0.7228, 0.5526], ["O", "4e", 0.3083, 0.6236, 0.3601], ["O", "4e", 0.3803, 0.5699, 0.074], ["O", "4e", 0.4532, 0.5862, 0.6251]], "relaxed_in": "optB86b-vdW", "starting_structure": "a measured one from the Crystallography Open Database", "before_relaxation": {"space_group": "P2_1/c", "cell": {"a": 6.936, "b": 15.878, "c": 9.605, "beta": 110.77}, "sites": [["Pb", "4e", 0.0065, 0.1779, 0.4249], ["Pb", "4e", 0.1447, 0.0603, 0.7964], ["Pb", "4e", 0.3497, 0.0714, 0.2047], ["Pb", "4e", 0.4379, 0.6756, 0.9053], ["B", "4e", 0.2041, 0.2479, 0.2257], ["B", "4e", 0.263, 0.5039, 0.9989], ["S", "4e", 0.2847, 0.6338, 0.512], ["O", "4e", 0.0576, 0.1973, 0.7388], ["O", "4e", 0.0853, 0.5986, 0.4966], ["O", "4e", 0.1791, 0.5066, 0.8438], ["O", "4e", 0.2309, 0.0648, 0.5754], ["O", "4e", 0.2607, 0.2471, 0.1042], ["O", "4e", 0.2796, 0.1848, 0.3329], ["O", "4e", 0.2956, 0.7232, 0.5596], ["O", "4e", 0.3177, 0.631, 0.369], ["O", "4e", 0.3844, 0.5701, 0.0724], ["O", "4e", 0.4489, 0.589, 0.6284]]}}, "values": {"volume_Å3_per_atom": 14.67, "density_g_per_cm3": 6.94, "formation_energy_eV_per_atom": -1.762, "band_gap_eV": 2.99, "least_direct_gap_eV": 3.16, "magnetic_order": "none"}, "measured": ["Measured at 294 K: a = 6.936 Å, b = 15.878 Å, c = 9.605 Å and β = 110.77° (Ruan et al., Journal of Solid State Chemistry, 2018; COD 1561146). The relaxed volume is 0.9% larger. In the measured cell, the relaxed fractional coordinates put every atom within 0.15 Å of its measured place."], "notes_on_the_results": {"notes": ["Relaxed Pb₄(BO₃)₂(SO₄): space group P2_1/c, 68 atoms in the primitive cell, 14.67 Å³ per atom, 6.94 g/cm³", "Neighbours: Pb1 has 7 O at 2.37 to 2.96 Å [1 more O at 3.15 Å]. Pb2 and Pb4 have 5 O at 2.32 to 2.90 Å [more O from 3.03 Å]. Pb3 has 7 O (3 at 2.32 to 2.45 and 4 at 2.75 to 2.99 Å) [1 more O at 3.44 Å]. B1 and B2 have 3 O at 1.38 to 1.40 Å. S has 4 O (1 at 1.49, 2 at 1.50 and 1 at 1.51 Å). O1 has 1 B at 1.39 Å and 3 Pb (1 at 2.32, 1 at 2.72 and 1 at 2.94 Å). O2, O8 and O10 have 1 S at 1.49 to 1.50 Å and 2 Pb at 2.69 to 2.99 Å. O3 and O9 have 1 B at 1.38 to 1.39 Å and 2 Pb at 2.32 to 2.45 Å. O4 and O6 have 1 B at 1.39 to 1.40 Å and 3 Pb at 2.36 to 2.71 Å. O5 has 1 B at 1.38 Å and 3 Pb (1 at 2.37, 1 at 2.46 and 1 at 2.89 Å). O7 has 1 S at 1.51 Å and 2 Pb at 2.63 and 2.65 Å. The shortest Pb–B distance is 2.93 Å and Pb–Pb 3.62 Å.", "DFT ends in this structure both from the starting structure and from a learned potential's guess.", "Formation energy: −1.762 eV per atom, from fcc Pb (space group Fm-3m), α-rhombohedral B (space group R-3m), orthorhombic S₈ (space group Fddd) and O₂ molecules.", "Magnetism: no moments survive from a start with parallel spins.", "Band gap (optB86b-vdW): 2.99 eV, indirect, from the zone-boundary point k = (0, 0.5, 0.5) to Γ. The least direct gap is 3.16 eV, at Γ. Spin–orbit coupling, which is left out, may narrow this gap. In our tests on 186 insulators with lead, pooled over methods from PBE and r²SCAN to hybrids and G₀W₀, it took 0.3 eV off the gap in the median, and up to 1.4. Here k is in the reciprocal axes of the conventional cell."]}, "run_times": {"this_calculation": ["The learned potential PET-MAD, first guess at the structure, which DFT may not use (68 atoms): 17 s on 4 vCPUs (Intel Xeon).", "VASP, optB86b-vdW single point, 2 runs (68 atoms, 6 k-points, spin-polarised, light settings): 10 to 12 min each on 32 vCPUs (AMD EPYC).", "The learned potential PET-OMat, finite-difference Hessian to precondition DFT's relaxation, 3 runs (68 atoms): 25 to 28 s each on 4 vCPUs (Intel Xeon), summing to 80 s.", "VASP, optB86b-vdW relaxation, 3 runs (68 atoms): from 34 min (6 k-points, 5 steps) to 67 min (6 k-points, 6 steps) on 32 vCPUs, summing to 2.7 h.", "VASP, optB86b-vdW single point with band energies (68 atoms, 12 k-points, bands at 74 k-points): 86 min on 32 vCPUs (AMD EPYC).", "Together these used 144 vCPU-hours."]}}